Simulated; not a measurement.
{"formula": "Sr3Si5", "space_group": "Fdd2", "property": "optical response and colour of a metal", "method": {"name": "r²SCAN", "program": "dft", "known_error": "In our tests on 21 metals, its reflectance near 633 nm missed the measured one by 4 percentage points in the median, but by 19 to 28 in copper, TiN and AuAl₂, and in an earlier test by 38 in VN."}, "notes": ["The spectrum is that of independent particles, without local fields or spin–orbit coupling. The free electrons' damping isn't calculated, but taken as 0.1 eV. The transitions between bands are smeared by 0.1 eV, and their lifetimes, which would smooth peaks and dips, are left out.", "A reflectance is a flat surface's at normal incidence, and the colour is that of its mirror reflection in daylight. They and ε are means over polarisations. The film is free-standing and has that mean ε, and the sunlight is AM1.5G. The sphere is far smaller than the wavelength, and a value for a range is a mean over photon energy. The dip is the lowest clear local minimum from 390 to 750 nm, and its place is only rough."], "caution": "Some of these results are doubtful; see the notes after them.", "values": {"unscreened_plasma_energy_of_free_electrons_eV": null, "polarisation_of_plasmon_and_onset": "none, as they are those of the mean ε", "lowest_plasmon_eV": null, "interband_onset_eV": null, "reflectance_percent": {"450 nm": 38, "550 nm": 41, "633 nm": 40, "650 nm": 40}, "permittivity_at_633_nm": {"ε1": 5.7, "ε2": 12}, "dip_in_reflectance": {"wavelength_nm": 460, "reflectance_percent": 38}, "interband_ε2": {"0.5 eV": 35, "0.75 eV": 30, "1 eV": 18, "1.25 eV": 12, "1.5 eV": 15, "2 eV": 12, "3 eV": 11, "5 eV": 8.1}, "colour_CIELAB": {"L*": 70, "a*": -2, "b*": 2, "C*": 3}, "sunlight_absorbed_by_an_opaque_piece_percent": 57, "daylight_through_a_10_nm_film_percent": 34, "width_of_hyperbolic_range_eV": 0.0, "absorption_of_a_small_sphere_in_water_um2_per_um3": {"400 to 700 nm": 14, "700 to 1350 nm": 6.9}, "mean_interband_ε2_from_800_to_2500_nm": 21}, "structure": {"cell": {"a": 6.149, "b": 18.677, "c": 14.27}, "sites": [["Sr", "8a", 0, 0, 0], ["Sr", "16b", 0.0311, 0.1699, 0.5061], ["Si", "8a", 0, 0, 0.5818], ["Si", "16b", 0.0307, 0.1585, 0.0829], ["Si", "16b", 0.0301, 0.1696, 0.9177]], "relaxed_in": "r²SCAN", "starting_structure": "a calculated one from the Alexandria database"}, "ground_state": {"method": "r²SCAN", "program": "dft", "energy_above_hull_meV_per_atom": 29, "magnetic_order": "none"}, "notes_on_the_results": {"notes": ["In this method it is a semimetal, whose few free carriers depend on how the Fermi level is smeared. Their plasma energy comes out about 1.0 eV (1.1 along a, 0.8 along b and 1.1 along c), which is too rough to count as a value, and the plasmon gets none either.", "Up to 8 eV, the mean ε₂ of the transitions between bands has local peaks of 35 at 0.5 eV and 15 at 1.6 eV. It is already over 1 at 0.3 eV, the lowest energy that is looked at, so no onset is given.", "At 633 nm, by axis, ε is 9.0 + 8.1i along a, 7.3 + 10i along b and 0.85 + 17i along c. Depending on the polarisation, it reflects 34% along a, 37% along b and 50% along c, a contrast of 17 points by the unrounded values.", "Between 0.5 and 5 eV, a small sphere of it in water absorbs with its most prominent peak at 1.16 eV, where its cross-section for each volume is 7.6 μm² per μm³ and ε is −2.4 + 12i for the polarisation that absorbs most. By 5 eV that cross-section has risen further, to 64. The sphere's plasmon needs ε₁ near −3.5 and a small ε₂.", "From 3.51 eV to 4.64 eV, ε₁ is negative for one polarisation and positive for another, and that is the widest of several such stretches. But to count as hyperbolic it has to be larger in size than ε₂ in both, and no such range is 0.05 eV wide. Within that stretch it comes nearest at 3.93 eV, where ε is 1.7 + 11i along a, 1.3 + 11i along b and −1.8 + 12i along c.", "The remaining notes are on the crystal's structure and ground state.", "Another structure of this formula, one built by analogy with a form of Yb₃Si₅, in space group P-62m, lies 17 meV per atom below the crystal.", "The ground state's bands, in r²SCAN, touch or overlap only slightly, and that functional can close a real gap."]}, "run_times": {"this_property": ["r²SCAN single point with independent-particle optics (16 atoms, 192 k-points, 194 bands, k·p interpolation between the k-points): 1.9 min on 16 vCPUs (Intel Xeon)."]}}